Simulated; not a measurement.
{"material": "A free film of polar orthorhombic (Pca2₁) HfO2 with (011) faces, 8 layers of cations thick, at its crystal's own lattice, with 5 × (H2O taken up) on each face of the cell", "series": ["A free film of polar orthorhombic (Pca2₁) HfO2 with (011) faces, 8 layers of cations thick, at its crystal's own lattice, with both faces ended alike. What changes is the ending.", "A free film of HfO2 with faces that come from the fluorite cube's {110}, 8 layers of cations thick, at its crystal's own lattice, with 5 × (H2O taken up) on each face of the cell. What changes is the phase and its face.", "A free film of polar orthorhombic (Pca2₁) HfO2 with (011) faces, 8 layers of cations thick, at its crystal's own lattice, with n × (H2O taken up) on each face of the cell. What changes is the number n.", "A free film of a compound in the phase polar orthorhombic (Pca2₁) with (011) faces, 8 layers of cations thick, at its crystal's own lattice, with 5 × (H2O taken up) on each face of the cell. What changes is the compound."], "method": "Plane-wave PAW DFT in VASP 6.6.1, with static nuclei and a 600 eV cutoff, on a neutral periodic film of Hf16O42H20 with 14 Å of vacuum and a dipole correction. It was cut from the crystal's r²SCAN+rVV10 structure (indexed on a cell of 5.225, 5.015 and 5.038 Å at 90.0°, 90.0° and 90.0°), with a face of 5.225 × 7.108 Å at 90.0°. Energies are on a 2×1 k-mesh that is shifted off Γ. Levels are on a 2×2 one with Γ, which can miss a band's edge, and so are HSE06's energies, as differences from r²SCAN+rVV10's. One-shot HSE06 is HSE06's energy and levels on r²SCAN+rVV10's orbitals, without self-consistency. There is no vibrational energy, substrate or electrode. The learned potential PET-MAD, with an electrostatic term of ours, relaxed 2651 arrangements of a face on 2 cuts of the crystal, with the inside held, and then 64 whole films. With its steps, r²SCAN+rVV10 relaxed 4 structures, and this is the lowest that keeps the phase. The others ended +0.01, +0.02 and +0.03 eV from it. No larger cell was searched, and no other phase unless the film fell into it. Every atom was free, with no symmetry. The other functionals' values are single points on that structure and on its crystal's. By our own marks, a film keeps its phase if at most a twentieth of its middle layers' bonds break, as few are new, and as vectors they lie within 0.35 Å of the crystal's on average. A bond that moves by over 1.2 Å counts as broken.", "known_errors": ["r²SCAN+rVV10's adsorption energies of water, with no vibrations, against 10 heats measured on oxides' powders: 39% off on average (our mark is 25%), and 10 are too large in size; the changes between them are 59% off (mark 50%), and 26 of 33 go the right way. This missed our marks.", "r²SCAN+rVV10's adsorption energies of water and ammonia, with no vibrations, against 6 from thermal desorption off single faces of TiO2 and MgO: 24% off on average (our mark is 25%), and 5 are too large in size; the changes between them are 40% off (mark 50%), and 6 of 6 go the right way. This met our marks.", "r²SCAN+rVV10's surface energies with water, against 7 measured on powders: 62% off on average (our mark is 25%), and 0 are too large in size; the changes between them are 92% off (mark 50%), and 13 of 17 go the right way. This missed our marks.", "The crystals' ionisation energies in HSE06, one-shot or self-consistent, against 9 from photoemission on oxides and GaN: 7% off on average (our mark is 10%), and 3 are too large in size; the changes between them are 71% off (mark 50%), and 24 of 27 go the right way. This missed our marks.", "A search with twice the effort, from another seed, found a lower form, by over 0.02 J/m², in 3 of 34 films with an ending or moved ions that keep their phase. The largest gain was 0.09 J/m², or 8% of their mean surface energy.", "The records give the forms so found, but a film with no such start may have missed as much.", "With hydrogen on the faces, the levels depend on which of several nearly tied arrangements is lowest. In 33 of our first 94 watered films with several forms, those within 0.1 eV of each other differed by over 0.5 eV in the vacuum's step, and by up to 1.9 eV, or 30% of an ionisation energy.", "In PBEsol, Quantum ESPRESSO's energies for each area differ from VASP's by 1.1% on average, in 82 of our bare films.", "On average over the 348 of our bare HfO2 films that had both, one-shot HSE06 differs from self-consistent HSE06 by 0.3% in the energy for each area, +0.05 eV (+0.6%) in the ionisation energy and +0.13 eV (+2.5%) in the gap.", "Another code, our DFT code, with its own PAW files, puts the polar, antipolar and tetragonal crystals' r²SCAN+rVV10 energies over the monoclinic's within 2.1 meV per cation of VASP's, and within 3.5%."], "doubts": ["Some of these results are doubtful; see the notes after them."], "thickness_at_the_crystal's_density_nm": 1.42, "r²SCAN+rVV10_phase": "Of the 81 bonds that its middle has as cut, it has broken 0, and it has made 1 new. As vectors they lie 0.15 Å from the crystal's. The coordination there is 6.5. So it keeps its phase.", "energies": {"about": "The film's energy over that of its crystal and the gases, for the area of its two faces, so it's their mean. The cell takes up 10 H2O, as free molecules at 0 K.", "excess_energy_J_per_m2": {"r²SCAN+rVV10": -0.62, "r²SCAN": -0.593, "PBEsol": -0.742, "LDA": -1.319, "one-shot HSE06": -0.407}, "the_compound's_usual_phase": "monoclinic (P2₁/c)", "the_film's_energy_over_that_phase's_crystal_and_the_gases_meV_per_cation": {"r²SCAN+rVV10": -135.0, "r²SCAN": -110.1, "PBEsol": -155.0, "LDA": -333.6, "one-shot HSE06": -46.0}, "its_own_crystal's_part_of_that_meV_per_cation": {"r²SCAN+rVV10": 44.8, "r²SCAN": 61.7, "PBEsol": 60.0, "LDA": 48.6, "one-shot HSE06": 71.9}, "coverage": "13.46 × (H2O taken up) per nm²", "energy_of_the_change_from_the_bare_film_eV": {"for": "each (H2O taken up)", "r²SCAN+rVV10": -1.287, "r²SCAN": -1.15, "PBEsol": -1.157, "LDA": -1.529, "one-shot HSE06": -0.991, "methods_agree_on_the_sign": "yes"}}, "r²SCAN+rVV10_stress": {"about": "The film's stress beyond its crystal's, as the mean of its two faces. It's positive where a face would shrink, and x is along the cell's first axis.", "excess_stress_N_per_m": {"xx": -1.45, "yy": -2.77, "xy": -0.03}}, "r²SCAN+rVV10_polarisation": {"the_crystal's_bound_charge_by_formal_charges": "0.91 e on each face of the cell (39 μC/cm²), positive on the bottom", "cations'_mean_shift_against_the_anions_along_x_y_and_the_normal_A": {"in_the_crystal": [0.0, 0.204, -0.203], "in_the_film's_middle": [0.002, 0.2, -0.065]}, "about_that_shift": "The film's is the crystal's, plus the mean change in each middle cation's offset from the centre of the 8 anions that are its nearest in the unstrained crystal.", "that_shift_in_the_middle_along_the_crystal's_as_percent_of_it": 65}, "levels_eV": {"the_top's_vacuum_over_the_bottom's": {"r²SCAN+rVV10": 2.49, "r²SCAN": 2.5, "PBEsol": 2.28, "LDA": 2.28}, "about_the_edges": "Against the vacuum beside each face. The film's own edges are its last filled and first empty levels, wherever in the film they lie. The crystal's edges are those of the bulk, placed by the mean potential at the middle layers' cations, so they leave out surface states and confinement.", "the_film's_own_edges": {"r²SCAN+rVV10": {"top": {"ionisation_energy": 6.61, "electron_affinity": 3.35}, "bottom": {"ionisation_energy": 4.12, "electron_affinity": 0.85}, "gap": 3.26}, "one-shot HSE06": {"top": {"ionisation_energy": 7.38, "electron_affinity": 3.06}, "bottom": {"ionisation_energy": 4.89, "electron_affinity": 0.56}, "gap": 4.32}}, "the_crystal's_edges": {"r²SCAN+rVV10": {"top": {"ionisation_energy": 7.51, "electron_affinity": 2.5}, "bottom": {"ionisation_energy": 5.01, "electron_affinity": 0.0}, "gap": 5.01}, "one-shot HSE06": {"top": {"ionisation_energy": 8.26, "electron_affinity": 1.99}, "bottom": {"ionisation_energy": 5.76, "electron_affinity": -0.51}, "gap": 6.27}}, "change_in_the_crystal's_ionisation_energy_from_the_bare_film_as_the_faces'_mean": {"r²SCAN+rVV10": -0.09, "one-shot HSE06": -0.1, "methods_agree_on_the_sign": "yes"}}, "r²SCAN+rVV10_structure": {"about": "Coordinations are Hoppe's effective ones, with their weighted bond lengths. An anion's charge is Bader's, with its hydrogens'. A face's anions are those down to 1.2 Å under its outer layer of cations.", "space_group_within_0.05_A": "P1", "its_cut_leaves_two_like_faces": false, "the_crystal": {"coordination": 6.8, "bond_A": 2.131, "bader_charge_e": 2.66, "anions": ["4 O on 3 cations at 2.10 Å, -1.32 e", "4 O on 4 cations at 2.17 Å, -1.34 e"]}, "layers_of_cations_from_the_top": {"coordination": [6.5, 6.7, 6.6, 6.5, 6.5, 6.6, 6.9, 6.6], "bond_A": [2.115, 2.12, 2.121, 2.116, 2.119, 2.119, 2.129, 2.118], "bader_charge_e": [2.68, 2.66, 2.66, 2.66, 2.66, 2.66, 2.67, 2.66]}, "spacings_between_them_A": [1.789, 1.762, 1.787, 1.802, 1.779, 1.846, 1.621], "their_changes_from_the_crystal's_percent": [0.7, -0.8, 0.6, 1.4, 0.1, 3.9, -8.8], "each_face's_anions_and_any_foreign_ones_inside": {"top": ["2 O on 3 cations at 2.06 Å, -1.28 e", "2 OH on 1 cation at 2.06 Å, -0.66 e", "2 OH on 2 cations at 2.15 Å, -0.70 e", "2 OH2 on 0 cations, -0.01 e", "1 OH2 on 1 cation at 2.27 Å, +0.02 e"], "bottom": ["2 O on 3 cations at 2.08 Å, -1.30 e", "2 OH on 1 cation at 2.11 Å, -0.68 e", "1 OH on 2 cations at 2.15 Å, -0.70 e", "1 OH on 3 cations at 2.23 Å, -0.68 e", "2 OH2 on 0 cations, -0.01 e", "1 OH2 on 1 cation at 2.27 Å, -0.01 e"]}, "cell_A": [[5.225, 0.0, 0.0], [0.0, 7.108, 0.0], [0.0, 0.0, 35.1]], "fractional_positions": {"H": "0.4609 0.9310 0.8001; 0.1616 0.7143 0.7684; 0.4995 0.8381 0.7588; 0.1570 0.5077 0.7557; 0.2600 0.1439 0.7511; 0.7644 0.6382 0.7460; 0.6573 0.1052 0.7456; 0.0182 0.2344 0.7303; 0.8335 0.9962 0.7003; 0.1847 0.9311 0.6934; 0.6837 0.7115 0.3082; 0.6595 0.2678 0.2947; 0.4885 0.9533 0.2757; 0.8959 0.4213 0.2599; 0.3644 0.4041 0.2590; 0.8394 0.8596 0.2574; 0.2420 0.8922 0.2507; 0.4464 0.2079 0.2489; 0.0764 0.6367 0.2417; 0.1625 0.7040 0.1999", "O": "0.4150 0.9470 0.7738; 0.0549 0.6032 0.7683; 0.6011 0.6802 0.7349; 0.2103 0.2473 0.7341; 0.7300 0.1745 0.7243; 0.3697 0.9558 0.6913; 0.8810 0.8958 0.6814; 0.2750 0.4996 0.6798; 0.7522 0.4481 0.6722; 0.1454 0.2111 0.6426; 0.6353 0.1415 0.6308; 0.2290 0.7515 0.6292; 0.7359 0.7143 0.6235; 0.3559 0.4669 0.5906; 0.8642 0.3962 0.5808; 0.2663 0.0035 0.5783; 0.7693 0.9618 0.5718; 0.1438 0.7189 0.5401; 0.6392 0.6518 0.5292; 0.2286 0.2527 0.5270; 0.7274 0.2143 0.5223; 0.3629 0.9676 0.4902; 0.8688 0.9034 0.4769; 0.2815 0.5043 0.4763; 0.7766 0.4653 0.4718; 0.1414 0.2208 0.4396; 0.6284 0.1462 0.4262; 0.2334 0.7561 0.4255; 0.7315 0.7161 0.4192; 0.3281 0.4786 0.3810; 0.8568 0.3914 0.3808; 0.2613 0.0106 0.3762; 0.7661 0.9721 0.3654; 0.1863 0.7421 0.3316; 0.6780 0.6259 0.3301; 0.2628 0.2444 0.3247; 0.7644 0.2450 0.3177; 0.7788 0.9112 0.2813; 0.0347 0.4910 0.2715; 0.3007 0.9836 0.2705; 0.5170 0.3341 0.2509; 0.0918 0.7491 0.2234", "Hf": "0.4661 0.2476 0.6816; 0.5484 0.7020 0.6782; 0.0307 0.4893 0.6332; 0.9695 0.9760 0.6247; 0.4670 0.7431 0.5802; 0.5314 0.2267 0.5773; 0.0309 0.9951 0.5279; 0.9693 0.4766 0.5278; 0.4734 0.2428 0.4778; 0.5375 0.7299 0.4753; 0.0320 0.4988 0.4291; 0.9664 0.9851 0.4225; 0.4706 0.7580 0.3760; 0.5327 0.2329 0.3705; 0.0377 0.4786 0.3317; 0.0434 0.0076 0.3224"}}, "notes_on_the_results": {"doubts": ["By formal charges, the crystal's polarisation and any moved ions leave over 11 μC/cm² on each face. So its energy and stress include those of the field and the changed polarisation throughout it, and aren't its faces' own.", "The bare film that its change counts from is only metastable, 0.36 J/m² over one that has left the phase, in r²SCAN+rVV10.", "Some of its molecules are on no cation, and can turn at little cost, so its levels and the vacuum's step are those of just one of many nearly tied arrangements."]}, "run_times": ["a crystal's r²SCAN+rVV10 relaxation in VASP, with steps from PET-MAD, 6 runs (12 atoms): 264 to 519 s each on 8 vCPUs (AMD EPYC).", "a search of the faces with the learned potential PET-MAD, 6 runs (48 to 78 atoms): 299 to 2,397 s each on 16 vCPUs (AMD EPYC, Intel Xeon).", "a film's r²SCAN+rVV10 relaxation in VASP, with steps from PET-MAD, 12 runs (48 to 78 atoms): 520 to 2,242 s each on 16 vCPUs (AMD EPYC, Intel Xeon).", "relaxations with the learned potential PET-MAD, 3 runs (48 to 78 atoms): 31 to 75 s each on 8 vCPUs (AMD EPYC).", "a film's single points in VASP, in r²SCAN+rVV10, r²SCAN, PBEsol and the LDA, with Bader's charges by critic2, 2 runs (48 to 78 atoms): 600 to 1,117 s each on 16 vCPUs (AMD EPYC, Intel Xeon).", "a film's one-shot HSE06 single point in VASP, after one in r²SCAN+rVV10, 2 runs (48 to 78 atoms): 608 to 1,317 s each on 16 vCPUs (Intel Xeon).", "a crystal's single points in VASP, in r²SCAN+rVV10, r²SCAN, PBEsol and the LDA, with Bader's charges by critic2, 2 runs (12 atoms): 138 to 257 s each on 8 vCPUs (AMD EPYC, Intel Xeon).", "a crystal's one-shot HSE06 single point in VASP, after one in r²SCAN+rVV10, 3 runs (12 atoms): 124 to 135 s each on 8 vCPUs (AMD EPYC, Intel Xeon).", "a crystal's r²SCAN+rVV10 relaxation in VASP, with steps from PET-MAD, 3 runs (12 to 24 atoms): 415 to 482 s each on 16 vCPUs (AMD EPYC).", "a crystal's single points in VASP, in r²SCAN+rVV10, r²SCAN, PBEsol and the LDA, with Bader's charges by critic2 (12 atoms): 176 s on 16 vCPUs (AMD EPYC).", "a film's HSE06 single point in VASP, after one in r²SCAN+rVV10 (48 atoms): 4,595 s on 32 vCPUs (AMD EPYC).", "a crystal's HSE06 single point in VASP, after one in r²SCAN+rVV10 (12 atoms): 711 s on 32 vCPUs (AMD EPYC).", "a molecule's r²SCAN+rVV10 relaxation in VASP, and its single points in the other functionals (3 atoms): 457 s on 16 vCPUs (AMD EPYC)."]}